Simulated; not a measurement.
{"about": "The threshold displacement energy is the least kinetic energy that one atom of a crystal has to be given for a defect to be left behind. It decides which ions and electrons damage the crystal in plasma etching, ion implantation and electron microscopy, and it depends strongly on the direction of the kick.", "case": "N, bonded to 4 B, in BN (zinc blende structure), kicked in one direction (about 3° off [1 1 1], 68° from pointing at a bonded neighbour)", "series": ["Displacing N, bonded to 4 B, in BN (zinc blende structure), as the kick's direction (indexed in cubic axes) changes", "Displacing an atom X, bonded to 4 A, in crystals AX of the zinc blende structure, with the kick's direction fixed (about 3° off [1 1 1], 68° from pointing at a bonded neighbour), as the crystal changes"], "method": "Born–Oppenheimer molecular dynamics in r²SCAN, in VASP (plane waves to 400 eV, the PAW files B_GW, N_GW_new, the Γ point alone, no spin, and Gaussian smearing of 0.1 eV), in a cell of 184 atoms at the lattice constants of r²SCAN. One atom of the relaxed crystal is given the kick, and our own velocity Verlet integrator moves the atoms on VASP's forces. Friction on the half of the atoms that lie farthest from the kick stands in for the rest of the crystal. A trajectory ends once every atom is back on a site of its own element, though not necessarily its first one, or once the damage has stopped changing. What is left is then relaxed, and counts as damage if an atom is still out of place and the cell lies over 0.5 eV above the perfect one. The kick is raised in strides of 20%, or more while no atom gets far, and the first stride that leaves damage is halved. Where an atom first went over 1.8 bonds and came back, at under two thirds of the threshold, the kicks 9.5% on either side are tried too.", "limits": "The nuclei are classical and start at rest, with no thermal or zero-point motion, which would blur the threshold. The electrons stay in their lowest state without spin, so excited states and doping play no part. The cell as a whole is neutral, though a vacancy and an interstitial in it can take opposite charges. Damage counts as lasting if it's still there at the end, however small the barrier to its healing, so much of it may not survive at room temperature. A stronger kick doesn't always leave more damage, and a narrow window of damage can be missed between the kicks that were tried, or below them.", "tests_of_the_method": "The cell's size, the friction and the rules for ending a trajectory were tested without DFT, on 180 thresholds in eight classical models of Si, diamond, SiC, GaN, CdTe, quartz and MgO, against longer runs in cells of about 4,000 atoms with no friction, and with the damage relaxed in both. Of the thresholds for any damage, 60% were the same and 86% within 20%, but 8% differed by over a factor of 1.5, and those for a vacancy and an interstitial did about as well. In the same models a search in steps of 9.5% found a lower window of damage in a tenth of the cases, a median 30% lower. The PAW files' errors at short range are from two free atoms' energy in r²SCAN, in VASP at 400 eV, less that with all electrons, in PySCF. Of 24 relaxed vacancy–interstitial pairs that were drawn at random (in Al2O3, AlN, GaAs, Ge, MgO, Si3N4, SiC, SiGe, SiO2), and run for 0.5 ps at about 250 K, 24 lasted. ", "lab_check": "In tetrahedral semiconductors this method passed its check against measurements. It sets r²SCAN's least threshold for a vacancy and an interstitial, over 10 to 16 directions, against one study's least threshold for each atom, as measured by irradiation with electrons: Si in Si, 10.4 against 12.9 eV (−19%, Loferski and Rappaport, Phys. Rev. 111, 432 (1958)); Ge in Ge, 9.52 against 14.5 eV (−34%, Loferski and Rappaport, Phys. Rev. 111, 432 (1958)); C in diamond, 31.1 against 35 eV (−11%, Phys. Rev. B 14, 3690 (1976)); C in SiC (3C), 18 against 21 eV (−14%, Limoge, C. R. Physique 9, 370 (2008)); As in GaAs, 10.4 against 10 eV (+4%, Barry et al., IEEE Trans. Nucl. Sci. 37, 1726 (1990)); P in InP, 10.4 against 8 eV (+30%, Massarani and Bourgoin, Phys. Rev. B 34, 2470 (1986)); Ga in GaN, 23.7 against 19 eV (+25%, IEEE Trans. Nucl. Sci. (2002)). The median error is 19%, against a pass mark of 25%. Of the 13 pairs whose measured values differ by a factor of 1.5 or more, 11 are in the right order, against a mark of 80%, and the error in their log ratios is 32% of those ratios' size, against a mark of 50%. Our rule for an empty site was changed after InP's first results had been seen. That is 7 of the 14 atoms that were planned, and the rest were left out for their cost and their little use in chips. Indium in InP wasn't among them, as its two measurements disagree (3 to 4 eV, and 6.7), but our 10.4 eV is at least 55% over both, and with 6.7 the pairs' order would just miss its mark. Our damage may be among any element and has to last only a picosecond or less, whereas a measurement is put down to one element, and sees only defects that last far longer.", "crystal_in_r²SCAN": {"name": "BN (zinc blende structure)", "axes_in_which_directions_are_indexed_Å": {"a": [3.609, 0.0, 0.0], "b": [0.0, 3.609, 0.0], "c": [0.0, 0.0, 3.609]}, "volume_per_atom_Å³": 5.88, "masses_Da": {"B": 10.81, "N": 14.01}, "shortest_distance_between_the_supercell's_images_Å": 11.1, "the_struck_atom's_bonds_Å": {"B": [1.56, 1.56, 1.56, 1.56]}, "the_struck_atom's_Bader_charge": -2.19, "mean_Bader_charges": {"B": 2.19, "N": -2.19}}, "direction": {"name": "about 3° off [1 1 1], 68° from pointing at a bonded neighbour", "unit_vector": [0.613, 0.577, 0.539], "atoms_near_its_line": [{"element": "B", "ahead_Å": 0.45, "aside_Å": 1.5}, {"element": "B", "ahead_Å": 0.52, "aside_Å": 1.47}, {"element": "B", "ahead_Å": 0.59, "aside_Å": 1.45}, {"element": "N", "ahead_Å": 2.08, "aside_Å": 1.48}, {"element": "N", "ahead_Å": 2.15, "aside_Å": 1.38}, {"element": "B", "ahead_Å": 2.6, "aside_Å": 1.48}, {"element": "B", "ahead_Å": 2.67, "aside_Å": 1.36}, {"element": "N", "ahead_Å": 4.16, "aside_Å": 1.49}, {"element": "N", "ahead_Å": 4.23, "aside_Å": 1.29}, {"element": "B", "ahead_Å": 4.68, "aside_Å": 0.25}]}, "threshold_displacement_energy_in_r²SCAN": {"for_any_lasting_damage": {"eV": 31.1, "between_eV": [29.7, 32.6]}, "for_a_vacancy_and_an_interstitial": {"eV": 31.1, "between_eV": [29.7, 32.6]}, "about": "Each is the middle of the two kicks that it lies between. The second needs an empty site: one that is left over when as many sites as possible are each given an atom of their own, within 0.8 of their shortest bond, or 0.65 for an atom of another element that has a nearer site. The second is usually sought up to three times the first, or 153 eV. The first also counts switched bonds and swapped atoms, if they cost over 0.5 eV. Either counts damage among any of the crystal's elements, and not only the struck one."}, "kicks_tried_in_r²SCAN": [{"kick_eV": 11.9, "outcome": "no damage: the crystal healed", "farthest_move_of_the_struck_atom_Å": 1.02, "most_kinetic_energy_of_another_atom_eV": 0.6, "fs": 43, "steps": 31, "drift_in_energy_as_percent_of_the_kick": 0.0}, {"kick_eV": 14.3, "outcome": "no damage: the crystal healed", "farthest_move_of_the_struck_atom_Å": 1.13, "most_kinetic_energy_of_another_atom_eV": 0.8, "fs": 43, "steps": 33, "drift_in_energy_as_percent_of_the_kick": 0.0}, {"kick_eV": 17.2, "outcome": "no damage: the crystal healed", "farthest_move_of_the_struck_atom_Å": 1.24, "most_kinetic_energy_of_another_atom_eV": 0.9, "fs": 43, "steps": 35, "drift_in_energy_as_percent_of_the_kick": 0.1}, {"kick_eV": 20.6, "outcome": "no damage: the crystal healed", "farthest_move_of_the_struck_atom_Å": 1.37, "most_kinetic_energy_of_another_atom_eV": 1.2, "fs": 43, "steps": 37, "drift_in_energy_as_percent_of_the_kick": 0.1}, {"kick_eV": 24.8, "outcome": "no damage: the crystal healed", "farthest_move_of_the_struck_atom_Å": 1.52, "most_kinetic_energy_of_another_atom_eV": 1.4, "fs": 43, "steps": 39, "drift_in_energy_as_percent_of_the_kick": 0.4}, {"kick_eV": 29.7, "outcome": "no damage: the crystal healed", "farthest_move_of_the_struck_atom_Å": 1.73, "most_kinetic_energy_of_another_atom_eV": 3.4, "fs": 53, "steps": 45, "drift_in_energy_as_percent_of_the_kick": -0.2}, {"kick_eV": 32.6, "outcome": "damage (empty sites: 1 N; atoms between sites or sharing one: 2 N)", "farthest_move_of_the_struck_atom_Å": 2.68, "most_kinetic_energy_of_another_atom_eV": 2.7, "stored_energy_eV": 14.58, "fs": 164, "steps": 82, "drift_in_energy_as_percent_of_the_kick": -0.4}, {"kick_eV": 35.7, "outcome": "damage (empty sites: 1 N; atoms between sites or sharing one: 2 N)", "farthest_move_of_the_struck_atom_Å": 3.21, "most_kinetic_energy_of_another_atom_eV": 2.0, "stored_energy_eV": 14.58, "fs": 160, "steps": 89, "drift_in_energy_as_percent_of_the_kick": -0.7}], "course_of_the_weakest_damaging_kick_in_r²SCAN": {"kick_eV": 32.6, "columns": ["fs", "the struck atom's distance from its site, Å", "its kinetic energy, eV", "the cell's potential energy, eV"], "rows": [[2.66, 0.55, 28.52, 4.07], [3.74, 0.76, 25.4, 7.1], [5.44, 1.06, 19.42, 12.72], [8.01, 1.42, 9.95, 20.79], [12.44, 1.78, 2.86, 24.32], [18.43, 2.07, 3.77, 23.21], [25.94, 2.42, 2.25, 22.31], [40.53, 2.67, 0.13, 23.61], [59.74, 2.12, 0.75, 22.86], [87.04, 1.88, 0.04, 22.39], [130.66, 2.48, 0.09, 20.57]], "highest_potential_energy": {"eV": 25.33, "as_percent_of_the_kick": 78, "fs": 34.4, "the_struck_atom's_distance_from_its_site_Å": 2.66}, "most_kinetic_energy_of_another_atom": {"element": "N", "eV": 2.73, "fs": 29.0}, "closest_approaches_Å": {"B–B": 2.17, "B–N": 1.23, "N–N": 1.22}, "error_of_the_PAW_files_for_two_free_atoms_that_close_as_percent_of_the_kick": {"B–N": 0.0, "N–N": 0.2}}, "what_it_leaves_in_r²SCAN": {"kick_eV": 32.6, "the_struck_atom_ends": "sharing a site of N with an atom of N, 2.2 Å from its start", "empty_sites": [{"element": "N", "from_the_struck_atom's_site_Å": 0.0}], "atoms_out_of_place": 2, "those_atoms": [{"atom": "the struck N (number 1)", "moved_Å": 2.21, "nearest_site": "N", "from_that_site_Å": 0.58, "from_the_nearest_empty_site_or_its_periodic_image_Å": 2.21, "shares_that_site_with_number": 45, "neighbours_Å": [["N", 1.31], ["B", 1.47], ["B", 1.47], ["B", 1.69]]}, {"atom": "another N (number 45)", "moved_Å": 0.76, "nearest_site": "N", "from_that_site_Å": 0.76, "from_the_nearest_empty_site_or_its_periodic_image_Å": 2.92, "shares_that_site_with_number": 1, "neighbours_Å": [["N", 1.31], ["B", 1.33], ["B", 1.35]]}], "atoms_that_took_a_like_atom's_site": 0, "stored_energy_eV": 14.58, "stored_as_percent_of_the_kick": 45}, "energies_by_method": {"about": "Single points in VASP, without spin, on the r²SCAN structures from the kick of 32.6 eV, each less the perfect cell's energy in the same method. They show how far the methods agree on the energies behind the threshold, and aren't thresholds themselves.", "potential_energy_of_its_highest_frame": {"r²SCAN": {"eV": 25.33}, "PBEsol": {"eV": 24.2, "percent_over_r²SCAN": -4.4}, "RPBE": {"eV": 24.83, "percent_over_r²SCAN": -2.0}, "HSE06": {"eV": 25.34, "percent_over_r²SCAN": 0.1}, "with_other_settings": {"r²SCAN on four k-points": {"eV": 25.31, "percent_over_r²SCAN": -0.1}, "r²SCAN at 900 eV, with the PAW files B_h_GW, N_h_GW": {"eV": 25.41, "percent_over_r²SCAN": 0.3}}, "the_methods_agree_on_its_sign": true}, "energy_stored_in_the_relaxed_damage": {"r²SCAN": {"eV": 14.58}, "PBEsol": {"eV": 13.91, "percent_over_r²SCAN": -4.6}, "RPBE": {"eV": 14.33, "percent_over_r²SCAN": -1.7}, "HSE06": {"eV": 14.46, "percent_over_r²SCAN": -0.8}, "with_other_settings": {"r²SCAN on four k-points": {"eV": 14.59, "percent_over_r²SCAN": 0.1}, "r²SCAN at 900 eV, with the PAW files B_h_GW, N_h_GW": {"eV": 14.6, "percent_over_r²SCAN": 0.2}}, "the_methods_agree_on_its_sign": true}, "spin": "In r²SCAN, a start from parallel moments on the atoms around the damage finds no lower state with spin."}, "projectiles_from_r²SCAN's_threshold_for_any_damage": {"about": "The least energy with which each could hand a free atom of this element 31.1 eV, in one head-on collision. These aren't a real ion's thresholds: it loses energy on its way in and pushes on several atoms at once, but in a compound can hand on more by way of another element's atom.", "ions_eV": {"H": 124.0, "He": 45.0, "B": 31.6, "F": 31.8, "Ar": 40.5, "As": 58.6, "Xe": 89.3}, "electron_keV": 170.0}, "structures": {"about": "Lengths are in Å, positions are Cartesian, and atoms are counted from 0.", "primitive_cell": {"symbols": ["B", "N"], "cell": [[0.0, 1.8044, 1.8044], [1.8044, 0.0, 1.8044], [1.8044, 1.8044, 0.0]], "positions": [[0.0, 0.0, 0.0], [0.9022, 0.9022, 0.9022]]}, "struck_atom_of_the_primitive_cell": 1, "supercell_in_primitive_vectors": [[5, -2, -3], [3, 3, -2], [4, -2, 2]], "struck_atom_of_the_supercell": {"number": 1, "starts_at": [0.902, 0.902, 0.902]}, "supercell_after_the_kick_of_32.6_eV": {"symbols": ["B", "N", "B", "N", "B", "N", "B", "N", "B", "N", "B", "N", "B", "N", "B", "N", "B", "N", "B", "N", "B", "N", "B", "N", "B", "N", "B", "N", "B", "N", "B", "N", "B", "N", "B", "N", "B", "N", "B", "N", "B", "N", "B", "N", "B", "N", "B", "N", "B", "N", "B", "N", "B", "N", "B", "N", "B", "N", "B", "N", "B", "N", "B", "N", "B", "N", "B", "N", "B", "N", "B", "N", "B", "N", "B", "N", "B", "N", "B", "N", "B", "N", "B", "N", "B", "N", "B", "N", "B", "N", "B", "N", "B", "N", "B", "N", "B", "N", "B", "N", "B", "N", "B", "N", "B", "N", "B", "N", "B", "N", "B", "N", "B", "N", "B", "N", "B", "N", "B", "N", "B", "N", "B", "N", "B", "N", "B", "N", "B", "N", "B", "N", "B", "N", "B", "N", "B", "N", "B", "N", "B", "N", "B", "N", "B", "N", "B", "N", "B", "N", "B", "N", "B", "N", "B", "N", "B", "N", "B", "N", "B", "N", "B", "N", "B", "N", "B", "N", "B", "N", "B", "N", "B", "N", "B", "N", "B", "N", "B", "N", "B", "N", "B", "N"], "cell": [[-9.0221, 3.6089, 5.4133], [1.8044, 1.8044, 10.8266], [0.0, 10.8266, 3.6089]], "positions": [[-0.01, -0.01, 0.04], [2.43, 2.44, 1.33], [-0.06, 1.78, 1.88], [0.81, 2.67, 2.82], [0.02, 5.4, 1.8], [0.91, 6.31, 2.7], [-1.83, 1.8, 3.63], [-0.94, 2.7, 4.55], [-0.05, 3.6, 3.66], [0.89, 4.51, 4.53], [-0.02, 1.8, 5.44], [0.9, 2.71, 6.32], [-3.61, 3.61, 3.61], [-2.71, 4.52, 4.51], [-1.8, 5.42, 3.6], [-0.9, 6.32, 4.51], [0.0, 7.22, 3.6], [0.9, 8.12, 4.51], [-1.83, 3.62, 5.43], [-0.91, 4.52, 6.32], [-0.01, 5.42, 5.42], [0.9, 6.32, 6.31], [-0.01, 3.62, 7.22], [0.9, 4.51, 8.11], [-5.43, 3.63, 5.41], [-4.56, 4.54, 6.32], [-3.62, 5.45, 5.39], [-2.71, 6.32, 6.31], [-1.8, 7.22, 5.4], [-0.91, 8.12, 6.32], [-0.01, 9.01, 5.42], [0.88, 9.91, 6.34], [-3.63, 3.63, 7.21], [-2.71, 4.52, 8.12], [-1.81, 5.42, 7.22], [-0.91, 6.31, 8.12], [-0.01, 7.21, 7.22], [0.9, 8.11, 8.13], [-1.8, 3.62, 9.02], [-0.89, 4.51, 9.92], [0.0, 5.41, 9.02], [0.91, 6.3, 9.93], [0.01, 3.61, 10.83], [0.93, 4.48, 11.74], [-7.02, 5.61, 5.17], [-6.11, 6.5, 5.61], [-5.23, 7.41, 5.19], [-4.47, 8.16, 6.29], [-3.58, 9.06, 5.4], [-2.7, 9.94, 6.32], [-1.81, 10.83, 5.42], [-0.92, 11.71, 6.34], [-7.25, 3.55, 7.29], [-6.36, 4.42, 8.23], [-5.47, 5.32, 7.36], [-4.53, 6.3, 8.14], [-3.63, 7.21, 7.2], [-2.72, 8.11, 8.12], [-1.81, 9.02, 7.22], [-0.91, 9.91, 8.13], [-0.02, 10.81, 7.25], [0.88, 11.71, 8.16], [-5.43, 3.57, 9.07], [-4.51, 4.5, 9.94], [-3.61, 5.41, 9.03], [-2.7, 6.31, 9.93], [-1.81, 7.21, 9.02], [-0.9, 8.11, 9.92], [0.0, 9.01, 9.03], [0.9, 9.91, 9.93], [-3.6, 3.61, 10.83], [-2.7, 4.51, 11.73], [-1.8, 5.41, 10.82], [-0.88, 6.3, 11.72], [0.02, 7.21, 10.82], [0.93, 8.11, 11.72], [-1.8, 3.61, 12.63], [-0.9, 4.51, 13.54], [0.01, 5.41, 12.64], [0.9, 6.31, 13.54], [-7.32, 7.16, 7.36], [-6.33, 8.1, 8.14], [-5.42, 9.01, 7.2], [-4.52, 9.92, 8.12], [-3.62, 10.83, 7.22], [-2.72, 11.73, 8.13], [-7.25, 5.38, 9.09], [-6.33, 6.3, 9.94], [-5.42, 7.21, 9.03], [-4.52, 8.12, 9.93], [-3.62, 9.02, 9.02], [-2.71, 9.92, 9.92], [-1.81, 10.82, 9.03], [-0.91, 11.73, 9.93], [-5.42, 5.41, 10.84], [-4.51, 6.32, 11.73], [-3.61, 7.22, 10.83], [-2.69, 8.12, 11.72], [-1.8, 9.02, 10.82], [-0.89, 9.93, 11.71], [0.0, 10.83, 10.83], [0.91, 11.73, 11.73], [-3.6, 5.41, 12.62], [-2.69, 6.31, 13.51], [-1.78, 7.22, 12.61], [-0.85, 8.13, 13.48], [0.03, 9.02, 12.6], [0.92, 9.93, 13.52], [-7.21, 10.82, 7.22], [-6.32, 11.73, 8.12], [-5.42, 12.63, 7.22], [-4.52, 13.54, 8.12], [-7.22, 9.02, 9.03], [-6.32, 9.93, 9.93], [-5.42, 10.83, 9.02], [-4.52, 11.74, 9.92], [-3.63, 12.64, 9.03], [-2.73, 13.55, 9.93], [-7.23, 7.22, 10.84], [-6.32, 8.12, 11.73], [-5.42, 9.03, 10.83], [-4.51, 9.93, 11.72], [-3.61, 10.84, 10.82], [-2.7, 11.74, 11.71], [-1.81, 12.64, 10.83], [-0.9, 13.54, 11.73], [-7.21, 5.42, 12.63], [-6.31, 6.32, 13.53], [-5.41, 7.22, 12.63], [-4.49, 8.14, 13.51], [-3.59, 9.04, 12.61], [-2.67, 9.96, 13.48], [-1.79, 10.84, 12.6], [-0.89, 11.74, 13.52], [0.01, 12.63, 12.63], [0.93, 13.54, 13.56], [-5.41, 5.41, 14.42], [-4.5, 6.29, 15.28], [-3.55, 7.24, 14.38], [-2.57, 8.17, 15.2], [-1.73, 9.04, 14.35], [-0.87, 9.95, 15.31], [0.01, 10.84, 14.42], [0.91, 11.74, 15.35], [-7.23, 12.64, 9.03], [-6.35, 13.56, 9.93], [-7.23, 10.83, 10.82], [-6.33, 11.74, 11.72], [-5.43, 12.64, 10.83], [-4.52, 13.55, 11.72], [-7.22, 9.03, 12.62], [-6.31, 9.94, 13.51], [-5.41, 10.85, 12.61], [-4.5, 11.77, 13.48], [-3.61, 12.65, 12.61], [-2.7, 13.55, 13.52], [-7.22, 7.22, 14.43], [-6.34, 8.13, 15.29], [-5.39, 9.08, 14.39], [-4.46, 10.06, 15.2], [-3.59, 10.9, 14.35], [-2.68, 11.76, 15.31], [-1.79, 12.65, 14.43], [-0.89, 13.54, 15.34], [-7.22, 12.61, 12.65], [-6.32, 13.51, 13.57], [-7.21, 10.82, 14.44], [-6.31, 11.72, 15.34], [-5.41, 12.62, 14.44], [-4.5, 13.53, 15.34], [-7.19, 9.0, 16.24], [-6.29, 9.88, 17.15], [-5.38, 10.82, 16.22], [-4.5, 11.73, 17.14], [-3.6, 12.63, 16.23], [-2.7, 13.53, 17.14], [-7.22, 14.42, 14.46], [-6.32, 15.33, 15.34], [-7.21, 12.62, 16.24], [-6.31, 13.53, 17.14], [-5.41, 14.43, 16.24], [-4.51, 15.33, 17.13], [-7.21, 14.44, 18.05], [-6.31, 15.36, 18.97]]}}, "run_times": ["r²SCAN relaxation of the crystal's own cell in VASP (2 atoms): 31 s on 16 vCPUs (AMD EPYC).", "r²SCAN relaxation in VASP (184 atoms): 177 s on 32 vCPUs (Intel Xeon).", "a leg of a r²SCAN trajectory in VASP, 8 runs (184 atoms): 653 to 2,397 s each on 32 vCPUs (AMD EPYC, Intel Xeon).", "r²SCAN relaxation after a trajectory, in VASP, 2 runs (184 atoms): 372 to 476 s each on 32 vCPUs (AMD EPYC, Intel Xeon).", "single points in VASP (r²SCAN, PBEsol, RPBE), 3 runs (184 atoms): 89 to 122 s each on 32 vCPUs (Intel Xeon).", "single point in VASP (r²SCAN), 7 runs (184 atoms): 90 to 210 s each on 32 vCPUs (AMD EPYC, Intel Xeon).", "single points in VASP (r²SCAN, HSE06), 3 runs (184 atoms): 481 to 505 s each on 32 vCPUs (AMD EPYC).", "r²SCAN single point in VASP, with Bader's charges by critic2 (184 atoms): 85 s on 32 vCPUs (AMD EPYC)."]}